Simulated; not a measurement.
{"formula": "Mg2CoN2", "space_group": "C2/m", "property": "electric field gradients and quadrupole couplings", "method": {"name": "r²SCAN", "program": "dft", "known_error": "In our tests on 74 crystals, none a known magnet or with a U, 83 quadrupole couplings lay typically 10% from the measured ones, but small ones can be far off, and in four salts with nearly degenerate d orbitals Fe's Mössbauer splittings were mostly 1.6 to 3 times too large."}, "notes": ["The gradients are for atoms at rest. Vzz is the tensor's principal value of largest size. A coupling is the size of eQVzz/h, for the isotope's tabulated quadrupole moment Q (Stone, IAEA, INDC(NDS)-0833, 2021). A site's number counts its element's sites in the structure's order.", "The gradients are those of the magnetic state, whose order, uneven filling of the orbitals or slight distortion can give a site a gradient or an asymmetry that the structure's symmetry forbids. Where it makes a site's atoms differ, the largest is given. An NQR line leaves out the hyperfine field of that order, which would split it.", "The remaining notes are on the crystal's structure and ground state.", "r²SCAN can choose the wrong magnetic order, or give one to a crystal that really has none.", "r²SCAN puts the magnetic metals Cr, Fe and Co too low in energy beside many of their compounds, so this crystal's energy above the hull may be too high."], "caution": "The crystal's structure or ground state is in some doubt; see the notes after the results.", "structure": {"cell": {"a": 10.146, "b": 4.225, "c": 6.32, "beta": 119.68}, "sites": [["Mg", "4i", 0.0335, 0, 0.2444], ["Mg", "4i", 0.3275, 0, 0.9247], ["Co", "4i", 0.3648, 0, 0.3866], ["N", "4i", 0.1821, 0, 0.1037], ["N", "4i", 0.4735, 0, 0.7142]], "relaxed_in": "r²SCAN", "starting_structure": "a calculated one from the Materials Project"}, "values": {"sites": {"Mg1": {"Vzz_1e21_V_per_m2": -2.04, "asymmetry": 0.69, "isotope": "25Mg", "quadrupole_coupling_size_MHz": 9.82, "highest_NQR_line_MHz": 2.73}, "Mg2": {"Vzz_1e21_V_per_m2": -2.73, "asymmetry": 0.15, "isotope": "25Mg", "quadrupole_coupling_size_MHz": 13.2, "highest_NQR_line_MHz": 3.93}, "Co": {"Vzz_1e21_V_per_m2": -2.73, "asymmetry": 0.45, "Vzz_axis": "along a", "isotope": "59Co", "quadrupole_coupling_size_MHz": 27.7, "highest_NQR_line_MHz": 5.82}, "N1": {"Vzz_1e21_V_per_m2": -1.28, "asymmetry": 0.72, "isotope": "14N", "quadrupole_coupling_size_MHz": 0.632, "highest_NQR_line_MHz": 0.587}, "N2": {"Vzz_1e21_V_per_m2": 2.65, "asymmetry": 0.15, "isotope": "14N", "quadrupole_coupling_size_MHz": 1.31, "highest_NQR_line_MHz": 1.03}}}, "ground_state": {"method": "r²SCAN", "program": "dft", "energy_above_hull_meV_per_atom": 59, "magnetic_order": "antiferromagnetic"}, "notes_on_the_results": {"notes": ["By Löwdin's projections, Co's d orbitals hold 7.55 electrons, and dxy + dx²−y² − (dxz + dyz)/2 − dz² is −0.07, with z along the axis of Vzz. These counts move charge from anions to cations, so they compare only between sites with like neighbours, and to about 0.03 electron. A positive imbalance makes Vzz more positive, but uneven p orbitals, which aren't counted, often outweigh it.", "The remaining notes are on the crystal's structure and ground state.", "Another structure of this formula, one built by analogy with a form of Ca₂CoN₂, in space group Cmme, lies 25 meV per atom below the crystal.", "Without a U, the gap in r²SCAN of a compound with moments on an open d shell can be several times too narrow."]}, "run_times": {"this_property": ["r²SCAN single point with electric field gradients (20 atoms, 180 k-points, spin-polarised): 30 s on 16 vCPUs (AMD EPYC).", "r²SCAN single point (20 atoms, 180 k-points, spin-polarised): 36 s on 16 vCPUs (AMD EPYC).", "Together these used 18 vCPU-minutes."]}}